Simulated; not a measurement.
{"formula": "BiSc6Se2S3", "space_group": "C2/m", "property": "electric field gradients and quadrupole couplings", "method": {"name": "r²SCAN", "program": "dft", "known_error": "In our tests on 74 crystals, 83 quadrupole couplings of various elements lay typically 10% from the measured ones, and within 25% four times in five, though small ones can be far off."}, "notes": ["The gradients are for atoms at rest. Vzz is the tensor's principal value of largest size. A coupling is the size of eQVzz/h, for the isotope's tabulated quadrupole moment Q (Stone, IAEA, INDC(NDS)-0833, 2021, and for Bi arXiv:2503.19488). A site's number counts its element's sites in the structure's order. The gradients are calculated with harder PAW data than usual, which can change the gradients at elements other than Bi by about a tenth.", "Spin–orbit coupling is left out, which can move the gradients at and beside Bi. In our tests it moved some heavy elements' by next to nothing, and Bi's in Bi₂Se₃ by over half."], "caution": "Some of these results are doubtful; see the notes after them.", "values": {"sites": {"Bi": {"Vzz_1e21_V_per_m2": 13.9, "asymmetry": 0.26, "Vzz_axis": "along b", "isotope": "209Bi", "quadrupole_coupling_size_MHz": 142, "highest_NQR_line_MHz": 23.5}, "Sc1": {"Vzz_1e21_V_per_m2": 0.09, "asymmetry": 0.76, "isotope": "45Sc", "quadrupole_coupling_size_MHz": 0.494, "highest_NQR_line_MHz": 0.099}, "Sc2": {"Vzz_1e21_V_per_m2": -2.09, "asymmetry": 0.06, "isotope": "45Sc", "quadrupole_coupling_size_MHz": 11.1, "highest_NQR_line_MHz": 2.39}, "Sc3": {"Vzz_1e21_V_per_m2": 2.09, "asymmetry": 0.18, "isotope": "45Sc", "quadrupole_coupling_size_MHz": 11.1, "highest_NQR_line_MHz": 2.37}, "Se": {"Vzz_1e21_V_per_m2": 4.22, "asymmetry": 0.17}, "S1": {"Vzz_1e21_V_per_m2": -1.61, "asymmetry": 0.6, "isotope": "33S", "quadrupole_coupling_size_MHz": 2.71, "highest_NQR_line_MHz": 1.43}, "S2": {"Vzz_1e21_V_per_m2": -1.33, "asymmetry": 0.14, "isotope": "33S", "quadrupole_coupling_size_MHz": 2.23, "highest_NQR_line_MHz": 1.12}}}, "structure": {"cell": {"a": 16.826, "b": 3.802, "c": 7.757, "beta": 104.45}, "sites": [["Bi", "2a", 0, 0, 0], ["Sc", "4i", 0.1615, 0, 0.596], ["Sc", "4i", 0.1773, 0, 0.0663], ["Sc", "4i", 0.4936, 0, 0.2775], ["Se", "4i", 0.3318, 0, 0.6663], ["S", "2c", 0, 0, 0.5], ["S", "4i", 0.3341, 0, 0.1719]], "relaxed_in": "r²SCAN", "starting_structure": "a calculated one from the Alexandria database"}, "ground_state": {"method": "r²SCAN", "program": "dft", "energy_above_hull_meV_per_atom": 77, "magnetic_order": "none"}, "notes_on_the_results": {"notes": ["By Löwdin's projections, Bi's p orbital along the axis of Vzz holds 1.30 electrons, and the two across it 1.37 each on average. These counts move charge from anions to cations, so they compare only between sites with like neighbours, and to about 0.03 electron. In our tests an imbalance of under 0.2 electron followed the gradient poorly.", "At Sc1, Sc2, Sc3, Se, S1 and S2, a coarser mesh of k-points may change the gradient by up to a quarter, or by 0.04 × 10²¹ V/m² where it is small."]}, "run_times": {"this_property": ["r²SCAN single point with electric field gradients, 2 runs (12 atoms, 800 eV cutoff): 39 s (450 k-points) and 59 s (864 k-points) on 16 vCPUs (AMD EPYC).", "r²SCAN single point (12 atoms, 450 k-points): 22 s on 16 vCPUs (AMD EPYC).", "Together these used 32 vCPU-minutes."]}}